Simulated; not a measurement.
{"guest": "C", "face": "Al₃Sc(111)", "about": "C in place of Al, from the face inwards. That bears on whether it gathers at the face of a growing film of Al3Sc, or is buried in it. The face was cut from the crystal with a = 4.09 Å, with Al and Sc outermost.", "method": "Plane-wave PAW DFT in VASP 6.6.1, with its usual datasets at 450 eV. rev-vdW-DF2 made the structures, from the proposals of the learned potential PET-MAD. RPBE, BEEF-vdW and r²SCAN+rVV10 are single points on those, with all lengths scaled to each one's own lattice. The face is an ideal one, in a small cell with no other defect, and energies are electronic unless they say otherwise. The slab is Al54Sc18, 12.0 Å thick with its lowest 24 atoms held, in a cell of 0.87 nm² by 25.3 Å. Its k-mesh is 2×2 shifted for structures and 4×4 shifted for energies, which are extrapolated from a Gaussian smearing of 0.2 eV, and have a dipole correction. The slab's runs have no spin, and each state was tested for a magnet from one start in rev-vdW-DF2. Against rev-vdW-DF2's, lengths are +1.1% in RPBE, +0.1% in BEEF-vdW, -0.3% in r²SCAN+rVV10. The guest is counted from CH4 less 2 H2, in the gas, and the atom that it replaces from solid Al, which needn't be in equilibrium with this compound.", "search": "One Al atom was replaced in each of 3 of its planes. At each site, PET-MAD relaxed 32 starts up to 1.5 Å off the site, and DFT the lowest one or two that stayed within 2.4 Å of it and left the other atoms on theirs. Any structure in which whole planes of the film had slid was set aside, even if lower, since these values are for the unfaulted film. The guest may be lower between the atoms, on top of the face, or where a neighbour has filled the site, none of which is sought here, and nor is any barrier.", "known_errors": ["Our check against measurements, mostly quoted ones, had only lone atoms in pure metals, with no halogen and only two on a lattice site. It added the interstitials' zero-point energies. For the deepest H's energy against the enthalpy of solution in the bulk, in 14 cases (H), rev-vdW-DF2 was off by a mean 0.11 eV (24% of their mean size), and by 21% in the changes between them, which met our mark. The first figure is 42% in RPBE, 52% in BEEF-vdW and 23% in r²SCAN+rVV10. For the face's state against the deepest, beside the enthalpy of segregation, in 15 cases (C, S, Si and H), rev-vdW-DF2 was off by a mean 0.29 eV (23% of their mean size), and by 56% in the changes between them, which missed our mark. The first figure is 25% in RPBE, 25% in BEEF-vdW and 30% in r²SCAN+rVV10. Those on a lattice site were off by 0.70 eV (50%) and 0.75 eV (79%), against measurements that we had marked beforehand as weak.", "In random samples, the differences between a case's states and tops moved by a mean 0.01 eV (1% of their mean size) and at most 0.10 eV, in 174 cases, with two more k-points each way in rev-vdW-DF2. Lone atoms' formation energies then moved by a mean 0.01 eV (1% of their mean size) and at most 0.14 eV, in 171 cases. The Bader charges' grid wasn't tested.", "Our DFT code, a second code with its own datasets, differed on the energies between states and tops by a mean 0.02 eV (1% of their mean size) and at most 0.14 eV, in 122 cases, and in r²SCAN+rVV10 by a mean 0.02 eV (1% of their mean size) and at most 0.15 eV, in 122 cases. It didn't repeat the formation energies.", "On lattice sites, a larger slab moved those differences in rev-vdW-DF2 by a mean 0.11 eV (13% of their mean size) and at most 0.53 eV, in 18 cases, and the formation energies by a mean 0.09 eV (5% of their mean size) and at most 0.59 eV, in 20 cases.", "Between the atoms, a larger slab moved those differences in rev-vdW-DF2 by a mean 0.08 eV (4% of their mean size) and at most 0.37 eV, in 9 cases, and the formation energies by a mean 0.05 eV (4% of their mean size) and at most 0.20 eV, in 9 cases.", "With three times the starts, on the same potential, 1 of 119 states and 1 of 15 tops were new or over 0.05 eV lower."], "sites": [{"site_under_the_outermost_atoms_Å": 0.0, "the_guest_lies": "beside or over the vacancy, rather than in it", "formation_energy_eV": {"rev-vdW-DF2": 2.59, "RPBE": 2.97, "BEEF-vdW": 2.75, "r²SCAN+rVV10": 2.81, "range": "0.38 eV, 14% of their mean size", "signs": "agree"}, "energy_over_that_at_4.9_Å_eV": {"rev-vdW-DF2": -0.62, "RPBE": -0.59, "BEEF-vdW": -0.75, "r²SCAN+rVV10": -0.74, "range": "0.16 eV, 24% of their mean size", "signs": "agree"}, "in_rev-vdW-DF2": {"move_off_the_site_Å": 2.22, "height_over_the_clean_face's_outermost_atoms_Å": -1.34, "nearest_neighbours_Å": {"Al": [2.01, 2.02, 2.03], "Sc": [2.1, 2.19]}, "bader_charge_e": -2.63, "largest_move_of_a_film_atom_Å": 0.21, "it_and_its_neighbours_Å": "C 0.00 0.00 -1.34; Al -0.67 -1.48 -0.15; Al 1.02 1.40 -2.37; Al -1.62 0.02 -2.55; Sc -0.78 1.50 -0.10; Sc 0.96 -1.49 -2.62"}}, {"site_under_the_outermost_atoms_Å": 2.5, "the_guest_lies": "beside or over the vacancy, rather than in it", "formation_energy_eV": {"rev-vdW-DF2": 3.03, "RPBE": 3.4, "BEEF-vdW": 3.28, "r²SCAN+rVV10": 3.32, "range": "0.37 eV, 11% of their mean size", "signs": "agree"}, "energy_over_that_at_4.9_Å_eV": {"rev-vdW-DF2": -0.19, "RPBE": -0.17, "BEEF-vdW": -0.21, "r²SCAN+rVV10": -0.23, "range": "0.06 eV, 30% of their mean size", "signs": "agree"}, "in_rev-vdW-DF2": {"move_off_the_site_Å": 2.29, "height_over_the_clean_face's_outermost_atoms_Å": -1.15, "nearest_neighbours_Å": {"Al": [2.0, 2.01, 2.03], "Sc": [2.09, 2.21]}, "bader_charge_e": -2.61, "largest_move_of_a_film_atom_Å": 0.27, "it_and_its_neighbours_Å": "C 0.00 0.00 -1.15; Al -1.07 -1.45 -0.30; Al 1.67 -0.03 -0.04; Al 0.58 1.38 -2.52; Sc -1.01 1.51 -0.11; Sc 0.71 -1.50 -2.62"}}, {"site_under_the_outermost_atoms_Å": 4.9, "the_guest_lies": "beside or over the vacancy, rather than in it", "formation_energy_eV": {"rev-vdW-DF2": 3.22, "RPBE": 3.56, "BEEF-vdW": 3.5, "r²SCAN+rVV10": 3.55, "range": "0.34 eV, 10% of their mean size", "signs": "agree"}, "in_rev-vdW-DF2": {"move_off_the_site_Å": 2.19, "height_over_the_clean_face's_outermost_atoms_Å": -3.63, "nearest_neighbours_Å": {"Al": [1.99, 1.99, 2.02], "Sc": [2.13, 2.16]}, "bader_charge_e": -2.61, "largest_move_of_a_film_atom_Å": 0.19, "it_and_its_neighbours_Å": "C 0.00 0.00 -3.63; Al 0.87 1.22 -4.94; Al -0.74 -1.55 -2.62; Al -0.85 1.38 -2.43; Sc 1.75 -0.07 -2.42; Sc -1.72 -0.07 -4.95"}}], "doubts": ["Some of these results are doubtful; see the notes after them."], "notes_on_the_results": {"doubts": ["The state at 0.0 Å may be a magnet, as its test with spin gave no usable energy."]}, "run_times": ["a search with the learned potential PET-MAD, 4 runs (72 atoms): 53 to 75 s each on 16 vCPUs (AMD EPYC, Intel Xeon).", "rev-vdW-DF2 single point on a slab in our DFT code, 4 runs (72 atoms): 49 to 78 s each on 16 vCPUs (Intel Xeon).", "r²SCAN+rVV10 single point on a slab in our DFT code, 4 runs (72 atoms): 93 to 191 s each on 16 vCPUs (AMD EPYC, Intel Xeon)."]}